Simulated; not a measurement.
{"property": "segregation of a dopant, solute or vacancy to a planar fault", "host": "Rh", "host_structure": "fcc", "fault": "coherent twin boundary on (1 1 1)", "guest": "Ir on a site of Rh", "series": ["Guests on sites of Rh at the coherent twin boundary on (1 1 1) in fcc Rh"], "definition": "A segregation energy is that of the cell with the guest at a site, less that with it at the reference, 8.8 Å from the fault's middle. A negative one means that the fault binds the guest.", "method": "r²SCAN, with plane waves and PAW, in a fixed periodic cell of 192 sites, in which the faults lie 18 Å apart and the guest 9.3 Å from its images. The learned potential PET-MAD, which knows no charge, relaxed 15 starts, with the guest or its neighbours pushed off each site. r²SCAN relaxed every atom, from each ideal site, keeping each start's symmetry. The plane waves faded out smoothly about a cutoff of 570 eV, with Gaussian smearing of 0.2 eV, and energies are taken to zero width. It was relaxed on 4×4×1 k-points, and its energy is on 7×7×2. The DFT code's search for lower electronic states ran on each final structure, on the coarser mesh, and included magnetic ones. PBEsol and RPBE repeated the main sites as single points on r²SCAN's structures, at 360 and 360 eV. The structures were scaled by 0.995 for PBEsol and 1.014 for RPBE, which brings the pure host to that functional's own volume. There is no spin–orbit coupling, and no vibration or temperature. Neighbours are listed out to 3.28 Å, or to 1.22 times the nearest one's distance if that is more.", "known_errors": "No segregation energy has been checked directly. The changes that they imply in an intrinsic fault's energy missed their check against four measured alloys of Cu and Ag, with 5 to 10% of solute: all fell, as measured, but the median error was 75% (8 mJ/m²), and the three of Cu fell too far. Wider or longer cells, or denser k-meshes, moved the energies of ten substitutional solutes in nonmagnetic elemental metals by 0.005 eV (5%) on average, and at most by 0.02. Larger cells weren't tried in compounds. A search with three times the starts and no symmetry changed one of 13 cases drawn at random, none of them an interstitial, by over 0.01 eV. That was Ni in TiN, by 0.06, which can leave its site in several directions. A metal's expansion is an estimate, corrected by the finer mesh's stress and a guessed stiffness, and can differ by 0.05 Å from its relaxed structure's.", "segregation_energy_on_the_site_nearest_the_fault's_middle_eV": {"r2SCAN": 0.008, "PBEsol": 0.011, "RPBE": 0.009}, "agreement": "A method is within 0.01 of zero, so the sign is unsure. They span 0.003, or 32% of their mean size.", "lowest_site_near_the_fault": {"height_ang": -4.39, "segregation_energy_eV": {"r2SCAN": -0.007, "PBEsol": -0.005, "RPBE": -0.005}}, "sites": [{"height_ang": 0.0, "segregation_energy_eV": {"r2SCAN": 0.008, "PBEsol": 0.011, "RPBE": 0.009}, "r2SCAN": {"without_the_guest": {"stacking": "hexagonal", "neighbours_ang": "6 Rh at 2.688, 6 Rh at 2.693", "bader_charge_e": -0.01}, "neighbours_ang": "12 Rh at 2.685", "move_off_the_site_ang": 0.0, "bader_charge_e": -0.17, "segregation_on_the_coarser_mesh_eV": 0.004}}, {"height_ang": -2.2, "segregation_energy_eV": {"r2SCAN": 0.002, "PBEsol": 0.0, "RPBE": 0.001}, "r2SCAN": {"without_the_guest": {"stacking": "cubic", "neighbours_ang": "3 Rh at 2.682, 6 Rh at 2.688, 3 Rh at 2.693", "bader_charge_e": 0.01}, "neighbours_ang": "9 Rh at 2.683, 3 Rh at 2.687", "move_off_the_site_ang": 0.0, "bader_charge_e": -0.14, "segregation_on_the_coarser_mesh_eV": 0.0}}, {"height_ang": -4.39, "segregation_energy_eV": {"r2SCAN": -0.007, "PBEsol": -0.005, "RPBE": -0.005}, "r2SCAN": {"without_the_guest": {"stacking": "cubic", "neighbours_ang": "3 Rh at 2.682, 9 Rh at 2.688", "bader_charge_e": 0.0}, "neighbours_ang": "3 Rh at 2.678, 9 Rh at 2.685", "move_off_the_site_ang": 0.0, "bader_charge_e": -0.15, "segregation_on_the_coarser_mesh_eV": -0.007}}, {"height_ang": -6.58, "segregation_energy_eV": {"r2SCAN": -0.001}, "r2SCAN": {"without_the_guest": {"stacking": "cubic", "neighbours_ang": "12 Rh at 2.688", "bader_charge_e": 0.0}, "neighbours_ang": "12 Rh at 2.684", "move_off_the_site_ang": 0.0, "bader_charge_e": -0.15, "segregation_on_the_coarser_mesh_eV": 0.0}}, {"height_ang": -8.78, "role": "the reference", "stands_at_eV": 0.0, "r2SCAN": {"without_the_guest": {"stacking": "cubic", "neighbours_ang": "12 Rh at 2.688", "bader_charge_e": 0.0}, "neighbours_ang": "12 Rh at 2.684", "move_off_the_site_ang": 0.0, "bader_charge_e": -0.15}}], "change_in_the_fault's_energy_for_each_percent_of_those_sites_mJ_per_m2": {"about": "It's an estimate for dilute guests spread at random, with no segregation. One part sums the energies on the 5 atomic planes of Rh nearest the fault, and is uncertain by about 0.6, from the reference alone. The other is from the fault's own stress, as each per cent changes the lattice by +0.011%, taken as alike along all axes.", "r2SCAN": -0.1, "its_parts": {"from_the_sites": -0.1, "from_the_lattice": -0.1}}, "relaxation_volume_at_the_reference_from_the_cell's_pressure_r2SCAN_ang3": 0.4, "clean_fault_r2SCAN": {"energy_mJ_per_m2": 118, "expansion_along_the_normal_ang": 0.0, "volume_for_each_site_ang3": 13.73}, "perfect_crystal_r2SCAN": {"space_group": "Fm-3m (225)", "unstrained_cell_to_which_the_indices_refer": {"a_ang": 3.801, "b_ang": 3.801, "c_ang": 3.801, "alpha": 90.0, "beta": 90.0, "gamma": 90.0}, "bulk_modulus_at_fixed_shape_and_sites_GPa": 281}, "structures_r2SCAN": {"about": "The atoms are those nearest the guest, in Å from it, with z along the fault's normal.", "cell_ang": [[8.063, -4.655, 0.0], [0.0, 9.311, 0.0], [0.0, 0.0, 35.118]], "at_a_height_of_0.0_ang": ["Ir 0.000 0.000 0.000", "Rh 1.342 2.326 0.000", "Rh 2.685 -0.001 0.000", "Rh -1.343 -2.325 0.000", "Rh 1.343 -2.325 0.000", "Rh -2.685 -0.001 0.000", "Rh -1.342 2.326 0.000", "Rh -1.341 0.774 -2.195", "Rh -1.341 0.774 2.195", "Rh 0.000 -1.548 -2.195", "Rh 0.000 -1.548 2.195", "Rh 1.341 0.774 -2.195", "Rh 1.341 0.774 2.195", "Rh -2.694 -1.555 -2.205", "Rh -2.694 -1.555 2.205", "Rh 2.694 -1.555 -2.205", "Rh 2.694 -1.555 2.205", "Rh 0.000 3.111 -2.205", "Rh 0.000 3.111 2.205", "Rh -1.344 -0.776 -4.388", "Rh -1.344 -0.776 4.388", "Rh 0.000 1.552 -4.388", "Rh 0.000 1.552 4.388", "Rh 1.344 -0.776 -4.388", "Rh 1.344 -0.776 4.388", "Rh 4.030 2.327 0.000", "Rh 0.000 -4.654 0.000", "Rh -4.030 2.327 0.000", "Rh 4.032 0.775 -2.201", "Rh 4.032 0.775 2.201"], "at_the_reference": ["Ir 0.000 0.000 0.000", "Rh 1.342 0.775 -2.192", "Rh 1.342 2.325 0.000", "Rh 2.684 0.000 0.000", "Rh -1.342 -0.775 2.192", "Rh -1.342 -2.325 0.000", "Rh 1.342 -0.775 2.192", "Rh 0.000 -1.549 -2.192", "Rh 1.342 -2.325 0.000", "Rh -2.684 0.000 0.000", "Rh 0.000 1.549 2.192", "Rh -1.342 0.775 -2.192", "Rh -1.342 2.325 0.000", "Rh 2.693 1.555 2.200", "Rh -2.693 -1.555 -2.200", "Rh 0.000 -3.110 2.200", "Rh 2.693 -1.555 -2.200", "Rh -2.693 1.555 2.200", "Rh 0.000 3.110 -2.200", "Rh 4.032 2.328 0.000", "Rh 0.000 4.655 0.000", "Rh 4.032 -2.328 0.000", "Rh 2.687 -3.104 2.196", "Rh 1.344 -3.879 -2.196", "Rh -1.344 3.879 2.196", "Rh -2.687 3.104 -2.196", "Rh 1.344 0.776 4.392", "Rh -1.344 -0.776 -4.392", "Rh 0.000 -1.552 4.392", "Rh 1.344 -0.776 -4.392"]}, "run_times": ["r²SCAN relaxation of the perfect crystal, in the DFT code (1 atoms): 13 s on 8 vCPUs (AMD EPYC).", "r²SCAN relaxation of a fault, with single points of it and of the perfect crystal, in the DFT code (16 atoms): 461 s on 16 vCPUs (AMD EPYC).", "a search of a guest's sites and forms on the learned potential PET-MAD (192 atoms): 69 s on 16 vCPUs (AMD EPYC).", "r²SCAN runs of the wide cell without a guest, in the DFT code, 2 runs (192 atoms): 131 to 958 s each on 16 vCPUs (AMD EPYC).", "r²SCAN relaxation and single point of a guest at one site, in the DFT code, 5 runs (192 atoms): 2,693 to 6,802 s each on 32 vCPUs (Intel Xeon).", "PBEsol search for the perfect crystal's volume, in the DFT code (1 atoms): 7 s on 8 vCPUs (AMD EPYC).", "PBEsol single points on r²SCAN's structures, in the DFT code, 4 runs (192 atoms): 729 to 2,265 s each on 16 vCPUs (AMD EPYC).", "RPBE search for the perfect crystal's volume, in the DFT code (1 atoms): 8 s on 8 vCPUs (AMD EPYC).", "RPBE single points on r²SCAN's structures, in the DFT code, 4 runs (192 atoms): 726 to 1,814 s each on 16 vCPUs (AMD EPYC, Intel Xeon)."]}